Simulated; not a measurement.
{"step": "acac* + N2H4* → Hacac* + NH2NH*", "abbreviations": {"Hacac": "acetylacetone (enol), C5H8O2", "acac": "acetylacetonate, C5H7O2"}, "face": "Cu(111)", "about": "Part of a network of reactions for the thermal atomic layer deposition of Cu on itself. The slab was cut from the crystal at rev-vdW-DF2's lattice (a = 3.608 Å), and is 6.2 Å thick, with its lowest 50% of atoms held. In rev-vdW-DF2's tests of this slab with Cl, CO and an adatom, a finer k-mesh than the energies' moved an energy of adsorption by up to 0.02 eV (1.4%), a wider cell (where the site was the same) by 0.03 eV (2.2%), and more held layers by 0.04 eV (3.0%), where the percentages are of those energies' mean size.", "method": "Plane-wave PAW DFT in our DFT code. rev-vdW-DF2 made the structures and vibrations, from starts that learned potentials proposed, and r²SCAN+rVV10, optB88-vdW and RPBE are single points on those structures. optB88-vdW is close kin to rev-vdW-DF2, so their agreement shows little, and RPBE has no dispersion, so it binds large fragments too weakly. A star marks what is adsorbed. Each fragment is alone in its cell on a clean face, where a film that grows is crowded and rough. Energies are electronic, with no zero-point energy unless they say so. The slab is Cu64, with its lowest 32 atoms held, in a cell of 0.90 nm² by 22.5 Å, with a dipole correction. Its k-mesh is 2×2 shifted for structures and 4×4 shifted for energies, which are extrapolated from a Gaussian smearing of 0.2 eV. Each energy had a search for lower electronic states. rev-vdW-DF2's also tested for a magnet, and the other methods have spin only where it found one. Wavenumbers are with the slab held still, so by the reduced mass the stretch of a bond to one of its atoms is too low, by up to about half where that atom is much the lighter. Reactants and products are each at their lowest found, and apart, from runs that aren't among those timed here. Atoms count as bonded within 1.22 times the sum of their covalent radii plus 0.1 Å, and hollows of different stacking aren't told apart.", "search": "The learned potential PET-MAD began 18 scans and 40 guesses with the bonds half made, and refined the lowest, which it also tried at 24 other places. Another learned potential climbed from 32 copies of the lowest tops. DFT tried 4 of the lowest paths, and a lower one may exist. Moves between sites and conformers are taken to be faster than the step. One calculator jumped between all these structures, which is the likely cause of any warning on its trajectory's energy.", "known_errors": ["Against 15 barriers of small molecules on Ru, Rh, Ir and NiAl, derived from measurements (three are those of functionals that match molecular beams, one of them RPBE), the mean absolute error was 0.41 eV (46% of the mean size) in rev-vdW-DF2, 0.50 (55%) in r²SCAN+rVV10, 0.35 (39%) in optB88-vdW and 0.16 (18%) in RPBE. On average rev-vdW-DF2 put the 7 from the gas 0.56 eV (77%) too low, the 5 splittings on the surface 0.29 eV (31%) too low and the 3 recombinations 0.28 eV (22%) too high. In rev-vdW-DF2, 29 differences between them of over 0.2 eV (0.87 on average) were 58% off, and 86% had the right sign. So rev-vdW-DF2 missed our pass mark (0.2 eV and 25%, with differences under 50% off and 85% right in sign). RPBE met it. Trends between faces are barely tested. No measured case had a halogen, a precursor or a large ligand, or was on Mo or a silicide.", "A random 162 steps were searched again on PET-MAD alone, about three times as hard and from another seed. In rev-vdW-DF2 its top was over 0.1 eV lower (about 14% of a typical barrier) in 24, and that much higher in 11. Only 10 of the lower ones were converged saddles that lead to the products, and those were at most 0.5 eV lower.", "As a test of the program alone, VASP made r²SCAN+rVV10 single points on the same structures for 1099 steps of smaller fragments without spin. Its barriers differed from our DFT code's by a mean 0.004 eV (0.6% of their mean size), and by at most 0.03."], "outcome": "The top is a saddle that was converged on DFT's forces, with a negative curvature along its mode. DFT relaxations from its two sides gave the structures before and after it. Those could stop at 0.05 eV/Å, so either may be a shelf and no true minimum.", "top_above_the_reactants_eV": {"rev-vdW-DF2": 0.35, "r²SCAN+rVV10": 0.55, "optB88-vdW": 0.35, "RPBE": 0.39, "range": "0.20 eV, 49% of their mean size (0.20 eV without RPBE)"}, "reaction_energy_eV": {"rev-vdW-DF2": -0.03, "r²SCAN+rVV10": 0.09, "optB88-vdW": 0.03, "RPBE": 0.0, "range": "0.12 eV, of values near zero (0.12 eV without RPBE)", "signs": "too near zero to tell"}, "rates": {"about": "By transition-state theory, at kT/h over the highest in free energy of the top and the two sides, with no tunnelling, diffusion or count of equivalent paths. Where two fragments meet, a constant is per site, and is to be multiplied by both coverages. The adsorbate's atoms vibrate harmonically on a rigid slab, with imaginary modes and those under 50 cm⁻¹ raised to that, which understates the entropy of what is loosely bound.", "°C": [200, 300, 400], "forward": {"rev-vdW-DF2_zero_point_change_to_the_top_eV": -0.04, "rev-vdW-DF2_prefactor_over_the_top_at_300_°C_per_s": "7.9e+11", "log10_rate_constant_per_s": {"rev-vdW-DF2": [8.7, 9.2, 9.6], "r²SCAN+rVV10": [6.5, 7.4, 8.1], "optB88-vdW": [8.7, 9.2, 9.6], "RPBE": [8.1, 8.8, 9.2], "range": [2.2, 1.8, 1.5], "range_without_RPBE": [2.2, 1.8, 1.5]}}, "backward": {"rev-vdW-DF2_zero_point_change_to_the_top_eV": -0.02, "rev-vdW-DF2_prefactor_over_the_top_at_300_°C_per_s": "5.4e+12", "log10_rate_constant_per_s": {"rev-vdW-DF2": [8.9, 9.6, 10.1], "r²SCAN+rVV10": [8.0, 8.8, 9.5], "optB88-vdW": [9.5, 10.1, 10.5], "RPBE": [8.7, 9.5, 10.0], "range": [1.5, 1.3, 1.0], "range_without_RPBE": [1.5, 1.3, 1.0]}}}, "in_rev-vdW-DF2": {"apart": {"acac*": "O to 2 Cu (×2)", "N2H4*": "N to 1 Cu", "Hacac*": "no bond to the slab", "NH2NH*": "N to 2 Cu; N to 1 Cu"}, "along_the_path": {"before": {"eV_against_the_top_on_the_structures_mesh": -0.67, "parting_N15–H16_Å": 1.04, "forming_O14–H16_Å": 1.86, "bonded": "O to 1 Cu (×2); N to 1 Cu (×2)"}, "top": {"eV_against_the_top_on_the_structures_mesh": 0.0, "parting_N15–H16_Å": 1.96, "forming_O14–H16_Å": 1.01, "bonded": "N to 1 Cu (×2)"}, "after": {"eV_against_the_top_on_the_structures_mesh": -0.56, "parting_N15–H16_Å": 3.87, "forming_O14–H16_Å": 1.03, "bonded": "N to 2 Cu; N to 1 Cu"}}, "at_the_top": {"bonds_to_the_slab_Å": {"N15–Cu(s)": [1.96], "N18–Cu(s)": [2.04]}, "own_bonds_Å": {"C1–C5": 1.51, "C5–O6": 1.26, "C5–C7": 1.43, "C7–C9": 1.38, "C9–C10": 1.49, "C9–O14": 1.32, "N15–N18": 1.46}, "bader_charge_e": -0.41, "bader_charges_e": {"C1": -0.01, "C5": 0.85, "O6": -1.17, "C7": -0.05, "C9": 0.62, "C10": 0.02, "O14": -1.14, "N15": -0.7, "N18": -0.72}, "work_function_eV": {"clean": 5.02, "with_it": 3.66}, "d_band_centre_of_the_bonded_atoms_when_clean_eV": -2.44, "largest_move_of_a_slab_atom_Å": 0.13, "wavenumbers_cm-1": "102i 32 40 51 62 68 73 100 118 129 166 178 198 256 336 356 378 390 484 496 514 574 616 623 772 853 879 924 936 970 993 1005 1015 1057 1086 1172 1187 1276 1333 1349 1366 1383 1400 1411 1417 1436 1501 1542 1585 2902 2927 2978 2987 2991 3025 3050 3105 3257 3342 3386", "structure_Å": "C1 0.00 0.00 3.42; H2 0.31 -0.22 4.46; H3 -1.08 -0.18 3.34; H4 0.54 -0.68 2.75; C5 0.36 1.43 3.10; O6 1.48 1.68 2.59; C7 -0.57 2.46 3.42; H8 -1.56 2.17 3.79; C9 -0.31 3.81 3.33; C10 -1.33 4.85 3.66; H11 -2.24 4.40 4.09; H12 -0.91 5.58 4.37; H13 -1.60 5.40 2.74; O14 0.83 4.36 2.93; N15 3.39 3.78 1.97; H16 1.56 3.71 2.66; H17 4.00 4.45 2.46; N18 4.02 2.47 2.04; H19 3.38 1.84 2.53; H20 4.93 2.50 2.52; Cu(s) 2.92 4.21 0.12; Cu(s) 4.21 1.90 0.09"}}, "notes_on_the_results": {"doubts": ["The minimum just before the top, with the reactants side by side, lies 0.31 eV below them apart, so the barrier from there is that much higher."]}, "run_times": ["a search for a fragment's poses with the learned potential PET-MAD (78 atoms): 1,085 s on 16 vCPUs (Intel Xeon).", "a search for a step's saddles with the learned potential PET-MAD (84 atoms): 2,985 s on 16 vCPUs (Intel Xeon).", "rev-vdW-DF2 search for a saddle and its ends in our DFT code, with the learned potential PET-MAD choosing the steps, 2 runs (84 atoms): 417 to 3,102 s each on 16 vCPUs (AMD EPYC, Intel Xeon).", "rev-vdW-DF2 relaxation of a slab in our DFT code (64 atoms): 33 s on 16 vCPUs (AMD EPYC).", "rev-vdW-DF2 single point on a slab in our DFT code, with a search for lower electronic states, 3 runs (64 to 84 atoms): 61 to 595 s each on 16 vCPUs (AMD EPYC, Intel Xeon).", "r²SCAN+rVV10 single point on a slab in our DFT code, with a search for lower electronic states, 2 runs (64 to 84 atoms): 156 to 350 s each on 16 vCPUs (AMD EPYC, Intel Xeon).", "optB88-vdW single point on a slab in our DFT code, with a search for lower electronic states, 2 runs (64 to 84 atoms): 51 to 228 s each on 16 vCPUs (AMD EPYC, Intel Xeon).", "RPBE single point on a slab in our DFT code, with a search for lower electronic states, 2 runs (64 to 84 atoms): 42 to 86 s each on 16 vCPUs (AMD EPYC).", "searches for saddles and their ends with a learned potential, and not DFT (84 atoms): 32 s on one shared H100.", "rev-vdW-DF2 force constants of an adsorbate by finite differences in our DFT code, 4 runs (84 atoms): 403 to 616 s each on 16 vCPUs (AMD EPYC, Intel Xeon)."]}